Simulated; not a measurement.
{"formula": "Ti3NiPt2GaAl2", "space_group": "Amm2", "property": "relaxed structure and formation energy", "method": {"name": "r²SCAN", "program": "dft", "known_error": "On alloys and other crystals with few anions or none in our tests, it missed measured formation enthalpies by 0.05 eV per atom and volumes by 1.5% on average. Its competing phases and elements may have used any of our builds. Put on one zero, their energies agreed within 0.13 meV per atom in nine of ten, but about one magnetic run in fifty ended in another state."}, "notes": ["A learned potential took the relaxation's first steps, and DFT finished it. No distortion of lower symmetry was looked for, except any that an order of spins or orbitals brings, so the crystal may be unstable against one.", "The values with spin–orbit coupling rest on a further run, with no atom moved and the spins started along c. All the others leave it out.", "The hull is built from a list of measured and predicted phases of these elements, in the same method. Most of those were relaxed by a learned potential and then loosely by DFT, which in a few left the potential's cell as it was.", "In our tests the cohesive energies of 22 transition metals missed by 0.4 eV per atom on average, and a compound carries its elements' errors in proportion.", "The states at the Fermi level are averaged over about 0.1 eV.", "A label such as Ti1 counts that element's sites, in the structure's order.", "Our list of phases has no other structure of this formula, so none was compared."], "caution": "Some of these results are doubtful; see the notes after them.", "values": {"formation_energy_eV_per_atom": -0.842, "energy_above_hull_meV_per_atom": 13, "cohesive_energy_eV_per_atom": 5.3, "band_gap_eV": 0.0, "states_at_fermi_level_per_eV_per_atom": 0.25, "unenhanced_sommerfeld_coefficient_mJ_per_K2_per_mol_of_atoms": 0.59, "density_g_per_cm3": 8.83, "volume_Å3_per_atom": 14.97, "magnetic_order": "ferrimagnetic", "kind_of_order_is_decided_in_this_method": false, "net_moment_μB_per_formula_unit": 0.43, "formation_energy_with_spin_orbit_eV_per_atom": -0.84, "band_gap_with_spin_orbit_eV": 0.0, "states_at_fermi_level_with_spin_orbit_per_eV_per_atom": 0.27, "dimensions_of_bonding": 3, "is_polar": true, "nearest_neighbours_Å": {"Ni–Al": 2.43, "Ni–Ga": 2.44, "Pt–Al": 2.64, "Ti–Ni": 2.69, "Ti–Pt": 2.69}, "neighbours": {"Ti1": "4 Pt at 2.71 Å, 1 Ni at 2.77 Å, 4 Al at 2.86 Å, 2 Ga at 2.91 Å and 2 Ti at 3.06 Å", "Ti2": "1 Ni at 2.69 Å, 4 Pt (2 at 2.69 and 2 at 2.71 Å), 2 Ga at 2.83 Å, 4 Al (2 at 2.88 and 2 at 2.97 Å) and 2 Ti at 3.06 Å", "Ni": "4 Al at 2.43 Å, 2 Ga at 2.44 Å and 3 Ti (2 at 2.69 and 1 at 2.77 Å)", "Pt": "2 Al at 2.64 Å, 1 Ga at 2.67 Å, 6 Ti (2 at 2.69 and 4 at 2.71 Å) and 2 Pt at 3.06 Å", "Ga": "2 Ni at 2.44 Å, 2 Pt at 2.67 Å, 6 Ti (4 at 2.83 and 2 at 2.91 Å) and 2 Ga at 3.06 Å", "Al": "2 Ni at 2.43 Å, 2 Pt at 2.64 Å, 6 Ti (2 at 2.86, 2 at 2.88 and 2 at 2.97 Å) and 2 Al at 3.06 Å"}, "shortest_distances_of_other_pairs_Å": {"Ni–Ni": 3.06, "Ga–Al": 3.31}, "lowest_mixture_of_other_formulas": [{"formula": "TiPtAl", "space_group": "P-62c", "share_of_atoms": 0.667, "formation_energy_eV_per_atom": -0.994, "structure_is_by_analogy": true}, {"formula": "TiNiGa", "space_group": "P-62m", "share_of_atoms": 0.333, "formation_energy_eV_per_atom": -0.58, "structure_is_from": "the Materials Project"}], "energy_above_that_mixture_meV_per_atom": 13}, "structure": {"cell": {"a": 3.058, "b": 12.315, "c": 7.153}, "sites": [["Ti", "2a", 0, 0, 0], ["Ti", "4d", 0, 0.1883, 0.4234], ["Ni", "2a", 0, 0, 0.6128], ["Pt", "4e", 0.5, 0.1693, 0.1129], ["Ga", "2b", 0.5, 0, 0.3463], ["Al", "4e", 0.5, 0.1312, 0.7496]], "relaxed_in": "r²SCAN", "before_relaxation": {"source": "a calculated one from the Open Quantum Materials Database", "space_group": "Amm2", "cell": {"a": 3.076, "b": 12.357, "c": 7.175}, "sites": [["Ti", "2a", 0, 0, 0], ["Ti", "4d", 0, 0.1878, 0.4254], ["Ni", "2a", 0, 0, 0.6166], ["Pt", "4e", 0.5, 0.1699, 0.1146], ["Ga", "2b", 0.5, 0, 0.3472], ["Al", "4e", 0.5, 0.1319, 0.7522]]}}, "notes_on_the_results": {"notes": ["The formation energy is relative to ω-Ti (lower in r²SCAN than its usual form), ferromagnetic fcc Ni, fcc Pt, α-Ga and fcc Al.", "The magnetic order is undecided, since the lowest states are too close to rank with confidence. DFT often gives a metal weak moments that the real one lacks, so this one's may not be real.", "Its electrons could fill whole bands, but these overlap the next by at least 1.01 eV."]}, "run_times": {"relaxation_and_ground_state": ["The learned potential PET-OMat, first guess at the structure, which DFT may not use (9 atoms): 11 s on 4 vCPUs (AMD EPYC).", "r²SCAN single point, 9 runs (9 atoms): from 18 s (360 k-points, light settings) to 40 s (432 k-points, spin-polarised, light settings) on 4 vCPUs (AMD EPYC), summing to 4.6 min.", "r²SCAN single point, 12 runs (spin-polarised): from 14 s (9 atoms, 336 k-points, light settings) to 93 s (36 atoms, 96 k-points, light settings) on 16 vCPUs (AMD EPYC), summing to 6.4 min.", "r²SCAN relaxation, 3 runs (spin-polarised): from 27 s (9 atoms, 252 k-points, 6 steps) to 70 s (18 atoms, 312 k-points, 7 steps) on 16 vCPUs (AMD EPYC), summing to 2.4 min.", "r²SCAN single point, 3 runs (18 atoms, spin-polarised, light settings): from 2.1 min to 3.4 min (both of those: 192 k-points) on 16 vCPUs (AMD EPYC), summing to 7.8 min.", "r²SCAN single point with band energies (9 atoms, 660 k-points, bands at 426 k-points, spin-polarised): 60 s on 16 vCPUs (AMD EPYC).", "r²SCAN single point with density of states (9 atoms, 150 k-points, 1,200-point k-mesh for the density of states, spin-polarised): 22 s on 16 vCPUs (AMD EPYC).", "r²SCAN+SOC single point with density of states (9 atoms, 150 k-points, 1,200-point k-mesh for the density of states): 2.2 min on 16 vCPUs (AMD EPYC).", "Together these used 5.7 vCPU-hours."]}}